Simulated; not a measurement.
{"formula": "K6SbO5Br", "space_group": "F-43m", "property": "orbital make-up of the electronic states", "method": {"name": "r²SCAN+rVV10, with Löwdin's projections of the states", "program": "our DFT code", "known_error": "In our tests on 61 crystals, our DFT code and VASP agreed within 0.05 eV on a centre and 1 point on a share nine times in ten, but another choice of orbitals often changes a share by 10 to 60% of itself, and typically moves a centre by 0.1 eV, or by 0.3 for an early metal's d and 0.7 for a metal's p."}, "notes": ["Our DFT code projects the states on free atoms' orbitals, made orthogonal by Löwdin's method, and our own script averages over energy, so counts and shares are approximate.", "A shell's centre is the mean energy of the middle 80% of its filled states, over all its element's atoms, and its marks are the means around their 10% and 90% points. Its count includes its share of the bonds, so a formally empty shell has one too.", "What a shell has below the lowest energy that is counted, as in the 2s bands of N, O and F, is left out, so its count can be short.", "Energies are from the valence-band top, and states are counted down to −12 eV, or −17 for K 3p and Sb 5s. A shell may have gaps between its marks, so its centre is a mean and needn't be a level. Weight in a distant band can pull a mark far out, and the centre too.", "The shares of the highest filled and the lowest empty state are means over any states that are degenerate with them. Those within 0.3 eV can differ, since a flatter band nearby can outweigh that state.", "These states are calculated without spin–orbit coupling, which would split Br 4p and Sb 5p.", "The remaining notes are on the crystal's structure and ground state.", "The gap in r²SCAN+rVV10 is typically 20 to 30% too narrow, by our tests."], "caution": "Some of these results are doubtful; see the notes after them.", "values": {"filled_shells": {"K 3p": {"electrons_per_atom": 6.0, "centre_eV": -13.24, "lower_mark_eV": -13.5, "upper_mark_eV": -13.0}, "Sb 5s": {"electrons_per_atom": 0.7, "centre_eV": -7.99, "lower_mark_eV": -8.0, "upper_mark_eV": -8.0}, "Sb 5p": {"electrons_per_atom": 1.2, "centre_eV": -4.66, "lower_mark_eV": -4.7, "upper_mark_eV": -4.3}, "O 2p": {"electrons_per_atom": 5.2, "centre_eV": -2.4, "lower_mark_eV": -4.9, "upper_mark_eV": 0.0}, "Br 4p": {"electrons_per_atom": 5.7, "centre_eV": -2.86, "lower_mark_eV": -3.0, "upper_mark_eV": -2.6}}, "shares_within_0.3_eV_of_the_valence_band_top_percent": {"O 2p": 90, "the rest": 10}, "shares_within_0.3_eV_of_the_conduction_band_bottom_percent": {"O 2p": 15, "Sb 5s": 8, "Br 4p": 1, "the rest": 76}, "shares_of_the_highest_filled_state_percent": {"O 2p": 91, "the rest": 9}, "shares_of_the_lowest_empty_state_percent": {"O 2p": 12, "Sb 5s": 7, "the rest": 81}}, "structure": {"cell": {"a": 10.864}, "sites": [["K", "24f", 0.2366, 0, 0], ["Sb", "4c", 0.25, 0.25, 0.25], ["O", "4a", 0, 0, 0], ["O", "16e", 0.3501, 0.3501, 0.3501], ["Br", "4d", 0.75, 0.75, 0.75]], "relaxed_in": "r²SCAN+rVV10", "starting_structure": "a calculated one, made by putting other elements into a structure from the Materials Project or the Crystallography Open Database and relaxing it with the learned potential PET-OMat"}, "ground_state": {"method": "r²SCAN+rVV10", "program": "our DFT code", "energy_above_hull_meV_per_atom": 79, "magnetic_order": "none"}, "notes_on_the_results": {"notes": ["The highest energy at which K 3p holds most of the states is −12.66 eV, and the next band begins 4.65 eV above that.", "The rest of the states lies in shells that aren't named, such as most elements' outer s, or in no orbital, as between the atoms. At the conduction-band bottom it is so large that the named shells are a poor description. Most metals' empty p shells aren't projected on, so their neighbours' counts and shares take in part of that weight."]}, "run_times": {"this_property": ["Our DFT code, r²SCAN+rVV10 single point with density of states (13 atoms, 4×4×4 k-mesh, 9×9×9 k-mesh for the density of states): 20 s on 16 vCPUs (Intel Xeon)."]}}